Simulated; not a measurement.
{"formula": "Ce5YN6", "space_group": "C2/m", "property": "Bader charges", "method": {"name": "r²SCAN, with Bader's analysis of the density", "program": "our DFT code", "known_error": "In our tests on over 100 crystals, our DFT code's and VASP's mean charges of an element differed by 0.01 e in the median, and by about 0.3 e at most, in perchlorates, where our DFT code's match a calculation with all the electrons."}, "notes": ["A Bader charge is not an oxidation state: in a salt it's usually smaller, and in an alloy it also counts how the atoms share the space.", "Our own script averages the atoms' charges, and gives any maximum of the density on a bond between two like atoms of a non-metal or metalloid to those atoms.", "Electrons between the atoms, as in an electride, count as an atom's unless the density has a maximum there.", "The remaining notes are on the crystal's structure and ground state.", "r²SCAN leaves the 4f electron of trivalent Ce at the Fermi level, which can make an insulator a metal. A partly filled 4f shell has several states in r²SCAN, and a calculation can end in one that is up to 0.1 eV per atom above the lowest.", "r²SCAN can give a metal moments that are too large, or that the real one lacks, and can choose the wrong order."], "caution": "The crystal's structure or ground state is in some doubt; see the notes after the results.", "structure": {"cell": {"a": 6.184, "b": 10.709, "c": 6.18, "beta": 109.48}, "sites": [["Ce", "2a", 0, 0, 0], ["Ce", "4g", 0, 0.3339, 0], ["Ce", "4h", 0, 0.1667, 0.5], ["Y", "2d", 0, 0.5, 0.5], ["N", "4i", 0.2542, 0, 0.749], ["N", "8j", 0.2469, 0.3353, 0.7469]], "relaxed_in": "r²SCAN", "starting_structure": "a calculated one from the Alexandria database"}, "values": {"mean_charges_e": {"Ce": 1.77, "Y": 1.91, "N": -1.79}, "mean_basin_volumes_Å3": {"Ce": 18.0, "Y": 13.7, "N": 14.9}}, "ground_state": {"method": "r²SCAN", "program": "our DFT code", "energy_above_hull_meV_per_atom": 12, "magnetic_order": "ferromagnetic", "kind_of_order_is_decided_in_this_method": false}, "notes_on_the_results": {"notes": ["The remaining notes are on the crystal's structure and ground state.", "The magnetic order is undecided, since the lowest states are too close to rank with confidence."]}, "run_times": {"this_property": ["Our DFT code, r²SCAN single point with Bader charges (12 atoms, 8×8×8 k-mesh, spin-polarised): 3.0 min on 16 vCPUs (Intel Xeon)."]}}